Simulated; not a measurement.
{"property": "how strain changes a hop's barrier", "host": "bcc W", "formula": "W", "defect": "an interstitial N", "symbol": "N_i", "method": "Plane-wave PAW DFT, in a supercell of 128 sites with 4×4×4 k-points, Methfessel–Paxton smearing of 0.2 eV and the defect's own symmetry, at 0 K and without vibrations, dispersion or spin–orbit coupling. The starts are the lowest form and the highest saddle of the lowest path for long-range travel that a search with elastic bands had found in r²SCAN, without strain and with an older build. PBEsol relaxed the atoms to 0.005 eV/Å without strain, and to 0.01 at each strain of the series. The saddle, to twice those forces, came from a minimum-mode search on 2×2×2 k-points that tested its curvature and order once but not its ends, and was mostly followed by relaxations across that mode and our own Newton steps along it. r²SCAN and RPBE each moved the atoms again, without strain. Each method has its own lattice and elastic constants, and its cutoff's middle is 510 eV in PBEsol, 570 eV in r²SCAN and 510 eV in RPBE. Each relaxed cell was searched for lower electronic states of that symmetry. A strained one starts from the unstrained structure and magnetic order, so another form may come lower under strain. Dipoles come from the stress less the perfect supercell's, averaged over the defect's own symmetry.", "known_error": "This kind missed its check against measurements. The main methods missed five measured migration volumes, all small and four of them in metals, by 93% of their mean size on average, and one in its sign. PBEsol came within 15% on average of ten activation volumes of diffusion in Cu, Ag, Au and Al, but those are mostly the vacancy's formation. Five interstitials' anisotropies at rest in bcc metals came within 4% on average, though four were measured only as one range. No compound or saddle's anisotropy was checked. The k-mesh suits the barrier and the migration volume, in which its error mostly cancels, but is coarse for each state's own relaxation volume and dipole. ", "definitions": "Strain and stress are positive in tension. The conventional cell's a lies along x and its b in the plane of x and y, and tensors are listed as xx, yy, zz, yz, xz and xy. The elastic dipole is minus the formation energy's slope in the strain, with the atoms' chemical potentials fixed. The relaxation volume is that energy's slope in the pressure, where 1 Å³ is 6.24 meV/GPa. It's the crystal's change of volume at a fixed number of sites. An atom's listed neighbours are only its nearest, and may leave out bonds that are over about a tenth longer. The barrier is the saddle's energy over the lowest form's, which needn't lie beside it, and leaves out the defect's formation. The migration dipole is the saddle's less the mean over the lowest form's orientations, and a positive migration volume means that pressure raises the barrier. Under biaxial strain the crystal is a film on the named plane with a free face, and under uniaxial stress a bar along the named direction with free sides, both by linear elasticity. Slopes are for the printed orientation under each equivalent plane or direction. The series takes at each sign the one that lowers the energy most, as if the defect could turn, and does so for the form and the saddle separately, so it gives the easiest copy of this hop, which needn't be enough for long-range travel. The barrier's slopes hold only while a strain splits the lowest form's orientations by less than kT.", "notes": [], "host_crystal": {"space_group": "Im-3m", "a_b_c_Å": {"PBEsol": [3.154, 3.154, 3.154], "r²SCAN": [3.169, 3.169, 3.169], "RPBE": [3.197, 3.197, 3.197]}, "volume_per_atom_Å3": {"PBEsol": 15.69, "r²SCAN": 15.91, "RPBE": 16.34}, "bulk_modulus_GPa": {"PBEsol": 323, "r²SCAN": 319, "RPBE": 293}, "elastic_constants_in_PBEsol_GPa": {"C11": 549, "C12": 209, "C44": 149}}, "lowest_form": {"structure_in_PBEsol": {"point_group_within_0.04_Å": "4/mmm", "in_words": "One N lies between the sites, with 2 W at 1.91 Å and 4 W at 2.19 Å. The host's other largest moves are W by 0.34 Å and W by 0.34 Å.", "nearest_atoms_Å": ["N 0.00 0.00 0.00", "W 0.00 1.91 0.00", "W 0.00 -1.91 0.00", "W 1.55 0.00 1.55", "W -1.55 0.00 1.55", "W -1.55 0.00 -1.55", "W 1.55 0.00 -1.55"]}, "Bader_charges_and_volumes_in_PBEsol": "N -1.58 e and 8.1 Å³", "elastic_dipole_eV": {"PBEsol": [7.7, 29.4, 7.7, 0.0, 0.0, 0.0], "r²SCAN": [7.9, 29.5, 7.9, 0.0, 0.0, 0.0], "RPBE": [7.8, 27.4, 7.8, 0.0, 0.0, 0.0]}, "relaxation_volume_Å3": {"PBEsol": 7.4, "r²SCAN": 7.6, "RPBE": 7.8}}, "saddle": {"structure_in_PBEsol": {"point_group_within_0.04_Å": "-42m", "in_words": "One N lies between the sites, with 4 W at 1.94 Å.", "nearest_atoms_Å": ["N 0.00 0.00 0.00", "W 1.76 0.00 0.82", "W -1.76 0.00 0.82", "W 0.00 1.76 -0.82", "W 0.00 -1.76 -0.82"]}, "Bader_charges_and_volumes_in_PBEsol": "N -1.48 e and 8.1 Å³", "elastic_dipole_eV": {"PBEsol": [20.5, 20.5, 13.2, 0.0, 0.0, 0.0], "r²SCAN": [20.5, 20.5, 13.5, 0.0, 0.0, 0.0], "RPBE": [19.5, 19.5, 13.1, 0.0, 0.0, 0.0]}, "relaxation_volume_Å3": {"PBEsol": 9.0, "r²SCAN": 9.1, "RPBE": 9.5}}, "hop": {"largest_moves_between_its_ends": "N by (0.0, 0.0, 1.6) Å", "barrier_eV": {"PBEsol": 0.79, "r²SCAN": 0.84, "RPBE": 0.7}, "migration_dipole_eV": {"PBEsol": [5.6, 5.6, -1.7, 0.0, 0.0, 0.0], "r²SCAN": [5.3, 5.3, -1.6, 0.0, 0.0, 0.0], "RPBE": [5.2, 5.2, -1.2, 0.0, 0.0, 0.0]}, "migration_volume_Å3": {"PBEsol": 1.6, "r²SCAN": 1.5, "RPBE": 1.7}, "slopes_of_the_barrier": {"meV_per_%_of_biaxial_strain": {"(1 1 0), (1 -1 0)": {"PBEsol": 8, "r²SCAN": 6, "RPBE": 2}, "(1 0 -1), (1 0 1), (0 1 -1), (0 1 1)": {"PBEsol": -59, "r²SCAN": -57, "RPBE": -56}}, "meV_per_%_of_strain_under_uniaxial_stress": {"[1 0 0], [0 1 0]": {"PBEsol": -45, "r²SCAN": -43, "RPBE": -41}, "[0 0 1]": {"PBEsol": 48, "r²SCAN": 44, "RPBE": 40}}}, "classical_rates_with_an_assumed_prefactor_of_1e13_per_s": {"at_400_°C": {"log10_of_hops_per_s": {"PBEsol": 7.1, "r²SCAN": 6.7, "RPBE": 7.8}, "factor_at_1_GPa_of_pressure": {"PBEsol": 0.85, "r²SCAN": 0.85, "RPBE": 0.83}, "range_of_the_methods_in_decades": 1.0}}}, "agreement_of_the_methods": "Each of the defect's volumes and slopes has 3 methods. Of the 6 that aren't close to zero, they agree on every sign, and their range is a median 8% of the largest size.", "series_in_PBEsol": {"hydrostatic_pressure": {"volume_change_%": [-1.5, 0.0, 1.5], "pressure_GPa": [5.0, 0.0, -4.67], "lowest_form": {"mean_distance_from_N_to_its_2_nearest_W_Å": [1.904, 1.912, 1.919]}, "saddle": {"mean_distance_from_N_to_its_4_nearest_W_Å": [1.933, 1.94, 1.948]}, "barrier_eV": [0.841, 0.795, 0.747]}, "biaxial_strain_on_(1 1 0)_unless_another_is_named": {"strain_%": [-2.0, -1.0, 0.0, 1.0, 2.0], "stress_GPa": [-12.59, -5.97, 0.0, 5.35, 10.14], "volume_change_per_unit_strain": 1.17, "lowest_form": {"plane": ["(1 1 0)", "(1 1 0)", null, "(1 0 -1)", "(1 0 -1)"], "mean_distance_from_N_to_its_2_nearest_W_Å": [1.911, 1.911, 1.912, 1.925, 1.939]}, "saddle": {"plane": ["(1 1 0)", "(1 1 0)", null, "(1 0 -1)", "(1 0 -1)"], "mean_distance_from_N_to_its_4_nearest_W_Å": [1.939, 1.939, 1.94, 1.949, 1.958]}, "barrier_eV": [0.884, 0.844, 0.795, 0.849, 0.878]}, "uniaxial_stress_along_[1 0 0]_unless_another_is_named": {"strain_%": [-1.0, 0.0, 1.0], "stress_GPa": [-4.46, 0.0, 4.21], "volume_change_per_unit_strain": 0.45, "lowest_form": {"direction": ["[1 0 0]", null, "[0 1 0]"], "mean_distance_from_N_to_its_2_nearest_W_Å": [1.915, 1.912, 1.925]}, "saddle": {"direction": ["[0 0 1]", null, "[1 0 0]"], "mean_distance_from_N_to_its_4_nearest_W_Å": [1.944, 1.94, 1.946]}, "barrier_eV": [0.832, 0.795, 0.935]}}, "run_times": ["PBEsol relaxation and search for lower states of the perfect supercell, in the DFT code (128 atoms): 93 s on 32 vCPUs (AMD EPYC).", "PBEsol relaxation and search for lower states, in the DFT code (129 atoms): 982 s on 32 vCPUs (Intel Xeon).", "PBEsol relaxations and searches for lower states under strain of the perfect supercell, in the DFT code, 6 runs (128 atoms): 270 to 1,079 s each on 32 vCPUs (AMD EPYC).", "PBEsol relaxations and searches for lower states under strain, in the DFT code, 3 runs (129 atoms): 853 to 1,867 s each on 32 vCPUs (AMD EPYC, Intel Xeon).", "PBEsol saddle search, in the DFT code (129 atoms): 533 s on 32 vCPUs (Intel Xeon).", "PBEsol saddle search and search for lower states, in the DFT code (129 atoms): 273 s on 32 vCPUs (AMD EPYC).", "PBEsol saddle searches and searches for lower states under strain, in the DFT code, 3 runs (129 atoms): 964 to 2,693 s each on 32 vCPUs (AMD EPYC, Intel Xeon).", "PBEsol saddle searches and searches for lower states under strain, in the DFT code, in which at least one calculation stopped for want of memory (129 atoms): 2,441 s on 32 vCPUs (Intel Xeon).", "r²SCAN relaxation and search for lower states of the perfect supercell, in the DFT code (128 atoms): 129 s on 32 vCPUs (AMD EPYC).", "r²SCAN relaxation and search for lower states, in the DFT code (129 atoms): 716 s on 32 vCPUs (Intel Xeon).", "r²SCAN saddle search and search for lower states, in the DFT code (129 atoms): 502 s on 32 vCPUs (AMD EPYC).", "RPBE relaxation and search for lower states of the perfect supercell, in the DFT code (128 atoms): 123 s on 32 vCPUs (AMD EPYC).", "RPBE relaxation and search for lower states, in the DFT code (129 atoms): 341 s on 32 vCPUs (AMD EPYC).", "RPBE saddle search and search for lower states, in the DFT code (129 atoms): 461 s on 32 vCPUs (Intel Xeon)."]}